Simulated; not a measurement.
{"what": "Modifying a surface, as before an etch: OH replaced by F, on hydroxylated monoclinic HfO₂(001), with 7.6 bridging OH per nm²", "coverage": "1 exchange in the cell, which is 0.9 per nm², or 1/4 for each (1×1) cell of the unreconstructed face", "series": "The coverage changes, through 1, 2, 4, 6 and 8 in the cell.", "method": "Plane-wave PAW DFT in our DFT code, with a smooth cutoff centred on 570 eV, a Γ-centred 2×2 mesh, a dipole correction, and Gaussian smearing of 0.02 eV, extrapolated to zero. Slabs and gases were relaxed in r²SCAN+rVV10. RPBE, rev-vdW-DF2 and HSE06 are single points on the r²SCAN+rVV10 structures and lattice, and of those only rev-vdW-DF2 has dispersion. The cell keeps the untreated lattice, so a modified layer can be strained. Energies have no zero-point, thermal or spin–orbit terms, and none is a barrier. Each slab's energy had a search for lower electronic states, spin-polarised ones included (a lighter one in HSE06). Each gas is the lowest of a few shapes, in each functional's own lowest spin, which needn't be the measured ground state.", "starting_surface": "Hf₃₂H₁₆O₇₂, over 105.5 Å². The slab was cut from the bulk crystal, with 4 trilayers, of which the lowest is held. Water was split on it, at places that were sought with the learned potential PET-MAD and ranked in r²SCAN+rVV10. Its back has the same ending, which is held too.", "search": "Basin hopping with short anneals, on the learned potentials PET-MAD-XS and PET-MAD-S (1.6), which have no spin, tried 5,023 structures, with the added atoms on the surface, in its bonds and beneath it. The lowest structures on like materials and with other added elements were also tried here, first on a learned potential. The surface's own atoms could move, but none was added or lost beyond the exchange, which fixes only the net composition. A structure didn't count if a molecule had come off (but for a hydride that hydrogen bonds hold), if two like added atoms had bonded, if one lay among the held atoms, or if it stood over 6 Å above the starting top. DFT calculated 16 of them and relaxed 9, with PET-MAD-S choosing the optimiser's steps. The lowest in this cell needn't be the real surface's form, nor one that it can reach.", "known_errors": "This surface's values haven't been checked against measurements. On elemental metals, r²SCAN+rVV10 overbound 14 measured adatoms by a mean 12% of their bonds (0.41 eV), and RPBE erred by 5%. Against nine measured enthalpies of reactions among main-group gases, the bare electronic energies were off by a mean 2% (0.16 eV) in r²SCAN+rVV10, 8% in RPBE, 5% in rev-vdW-DF2 and 2% in HSE06. Against four of tungsten's fluorides, which also lack spin–orbit coupling, r²SCAN+rVV10 overbound by a mean 7% (0.9 eV). Removal energies haven't been checked against measurements, and aren't etch rates. They can jump by several eV between coverages, with how well the hole heals. Of about 1,600 whose remaining atoms another calculation also reached, a fifth were over 10% lower with the rest in its lowest known form. RPBE's removal energies can be far below the others'. In one test each on Si, TiN and HfO₂, relaxing the slabs in RPBE at its own volume raised them by 1, 5 and 19% (up to 0.65 eV), which closed under a fifth of that difference. A second search, twice as hard and from another seed, ended over 0.05 eV a cell above or below the first in 3 of 78 plain overlayers, and in 33 of 76 rebuilt layers. Those 33 differed by a median 3% of the mean reaction energy (0.04 eV), and four by over 10%. On the same structures and one k-point, VASP differed from our DFT code by a mean 0.7% in both 173 reaction energies (0.01 eV) and 100 removal energies (0.03 eV).", "lowest_structure_in_r²SCAN+rVV10": "The added atoms lie on the surface, and break none of its back bonds.", "reaction_energies_eV (negative is downhill)": [{"reaction": "OH(surface) + HF(g) → F(surface) + H₂O(g)", "mean_from_the_starting_surface": {"r²SCAN+rVV10": -0.46, "RPBE": -0.57, "rev-vdW-DF2": -0.43, "HSE06": -0.49}, "methods_on_its_sign": "they agree"}, {"reaction": "OH(surface) + 1/2 F₂(g) → F(surface) + 1/2 O₂(g) + 1/2 H₂(g)", "mean_from_the_starting_surface": {"r²SCAN+rVV10": -0.79, "RPBE": -0.91, "rev-vdW-DF2": -0.72, "HSE06": -0.78}, "methods_on_its_sign": "they agree"}], "the_modified_layer": {"about": "All in r²SCAN+rVV10, as means over each group. For the surface's own atoms, two numbers are the values before and after the modification. Bonds are judged by distance. A back bond joins two of the starting surface's atoms, other than H and terminal groups, and counts as broken once it's 25% longer or another atom has gone into it. ICOHP (more negative for a stronger covalent bond, and not a bond energy) and the bond order ICOBI come from our DFT code's own, still provisional projection, and compare only between bonds of the same elements. Bader's charges are left out where their basins are in doubt. Löwdin's depend on the projection, and show only trends.", "added_atoms": [{"atoms": "1 F, bonded to 2 Hf", "height_over_those_Å": 1.26, "Bader_charge_e": -0.77, "Löwdin_charge_e": -0.46, "F–Hf": {"length_Å": 2.134, "range_Å": [2.11, 2.16], "ICOHP_eV": -3.85, "ICOBI": 0.39}}], "lowest_and_highest_added_atom_over_the_starting_top_Å": [-0.55, -0.55], "mean_distance_to_the_nearest_like_added_atom_Å": {"F": 10.18}, "the_surface's_atoms": [{"atoms": "2 Hf, bonded to 1 F of the added atoms", "rise_Å": -0.01, "Bader_charge_e": [2.71, 2.72], "change_of_Löwdin_charge_e": 0.03, "back_bonds_an_atom": {"before": 6.5, "kept": 5.5, "lost_in_the_exchange": 1.0}, "kept_back_bonds": {"to": "O", "length_Å": [2.123, 2.116], "ICOHP_eV": [-4.76, -4.83], "ICOBI": [0.584, 0.595]}}], "broken_back_bonds_in_the_cell": 0}, "levels_eV": {"about": "The edges are the highest filled and lowest empty levels on the mesh, from the vacuum over the top face. The whole slab's are often states of its untreated back, so the upper half's take only levels with a third or more of their weight above about the starting slab's middle, and can jump by 1 eV or more as a level crosses that share. They are a thin slab's, which may be surface states, and aren't the bulk's ionisation energy or electron affinity.", "edges": {"r²SCAN+rVV10": {"before": {"whole_slab": [-7.09, -2.26], "upper_half": [-7.09, -2.26]}, "after": {"whole_slab": [-7.24, -2.42], "upper_half": [-7.24, -2.42]}}, "HSE06": {"before": {"whole_slab": [-7.82, -1.85], "upper_half": [-7.85, -1.85]}, "after": {"whole_slab": [-7.99, -2.01], "upper_half": [-7.99, -2.01]}}}, "rise_of_the_vacuum_level_over_the_held_atoms'_potential": {"r²SCAN+rVV10": 0.16, "RPBE": 0.15, "rev-vdW-DF2": 0.15, "HSE06": 0.17}}, "other_structures": {"others_that_r²SCAN+rVV10_relaxed_to_within_0.01_to_0.2_eV_a_cell": 2, "some_with_other_sites_or_bonds (which needn't be the next lowest)": [{"r²SCAN+rVV10_energy_above_this_one_eV_a_cell": 0.54, "added_atoms": "1 F bonded to 2 Hf. Broken bonds of the surface's own: 1."}]}, "structure": {"about": "Relaxed in r²SCAN+rVV10, in Cartesian Å, and without its 76 deepest atoms.", "cell": [[10.179, 0.0, 0.0], [0.0, 10.368, 0.0], [0.0, 0.0, 31.0]], "added": ["F 8.01 9.03 12.92"], "others": ["H 3.41 8.40 13.51", "H 8.53 3.22 13.49", "H 3.43 3.22 13.49", "O 2.90 9.04 13.00", "O 8.00 3.85 13.00", "O 2.91 3.86 13.00", "H 1.09 4.98 12.82", "H 1.08 10.16 12.82", "H 6.19 5.00 12.79", "H 6.20 10.21 12.77", "O 7.51 1.28 12.72", "O 2.41 1.31 12.72", "O 2.41 6.49 12.72", "O 7.45 6.48 12.71", "O 5.57 9.57 12.36", "O 0.47 4.39 12.34", "O 5.57 4.39 12.33", "O 0.47 9.59 12.32", "Hf 8.82 5.41 11.80", "Hf 3.75 0.21 11.80", "Hf 3.75 5.40 11.79", "Hf 8.85 0.22 11.77", "Hf 6.77 2.76 11.55", "Hf 1.67 7.94 11.55", "Hf 1.68 2.77 11.55", "Hf 6.76 7.94 11.54", "O 5.01 1.74 11.27", "O 10.09 1.76 11.26", "O 5.00 6.94 11.26", "O 10.09 6.93 11.26", "O 8.26 3.95 10.45", "O 3.17 9.13 10.45", "O 3.17 3.94 10.44", "O 8.27 9.12 10.44", "O 2.72 1.28 10.17", "O 7.81 1.28 10.17", "O 2.71 6.46 10.17", "O 7.80 6.47 10.17", "O 5.95 3.51 9.63", "O 0.86 3.51 9.63", "O 5.95 8.70 9.63", "O 0.86 8.70 9.62"]}, "run_times": ["r²SCAN+rVV10 relaxation of the starting surface in our DFT code, with other functionals' single points (120 atoms): 681 s on 16 vCPUs (AMD EPYC).", "r²SCAN+rVV10 relaxations of a gas in our DFT code, with other functionals' single points, 5 runs (2 to 3 atoms): 29 to 1,851 s each on 8 vCPUs (AMD EPYC).", "relaxations with the treatment undone, on the learned potential PET-MAD-S (1.6): 417 s on 16 vCPUs (AMD EPYC).", "HSE06 single points in our DFT code, from r²SCAN+rVV10's states, 2 runs (119 to 120 atoms): 52 to 62 s each on one H200.", "basin hopping on the learned potentials PET-MAD-XS and PET-MAD-S (1.6), 2 runs (119 atoms): 1,151 to 1,763 s each on 16 vCPUs (AMD EPYC).", "r²SCAN+rVV10 relaxations of a coverage's candidates in our DFT code, with other functionals' single points (119 atoms): 3,356 s on 16 vCPUs (Intel Xeon).", "relaxations with a learned potential, and not DFT, 2 runs (119 atoms): 1 to 2 s each on one shared H100.", "a look for atoms to remove, on the learned potential PET-MAD-S (1.6): 1 s on 16 vCPUs (AMD EPYC)."]}